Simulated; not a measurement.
{"formula": "PtInGe", "space_group": "P4/nmm", "property": "plasma frequency and Fermi velocity", "method": {"name": "r²SCAN", "program": "The DFT code and BoltzTraP2 26.3.1", "known_error": "In our tests on 28 metals, its plasma frequencies missed the measured ones by 13% in the median and were mostly too high, most of all in the magnets Fe and FeSn, at 1.7 and 2.6 times the measured."}, "notes": ["BoltzTraP2 interpolated the bands from 1056 irreducible k-points. The sums over the Fermi surface are at 300 K, without spin–orbit coupling. The plasma frequency is Drude's, unscreened. All electrons are taken to have one mean free path λ, which isn't calculated. Correlations that make electrons heavier are left out."], "structure": {"origin_choice": 2, "cell": {"a": 4.404, "c": 6.167}, "sites": [["Pt", "2c", 0.25, 0.25, 0.2812], ["In", "2a", 0.75, 0.25, 0], ["Ge", "2b", 0.75, 0.25, 0.5]], "relaxed_in": "r²SCAN", "starting_structure": "a calculated one from the Alexandria database"}, "values": {"plasma_frequency_eV": 5.83, "rms_fermi_velocity_1e5_m_per_s": 8.81, "resistivity_times_mean_free_path_1e-16_ohm_m2": 13.3, "lowest_plasma_frequency_eV": 5.32, "highest_plasma_frequency_eV": 6.06, "resistivity_times_mean_free_path_along_best_axis_1e-16_ohm_m2": 12.4, "resistivity_times_mean_free_path_along_worst_axis_1e-16_ohm_m2": 15.6}, "ground_state": {"method": "r²SCAN", "program": "dft", "energy_above_hull_meV_per_atom": 24, "magnetic_order": "none"}, "notes_on_the_results": {"notes": ["The plasma frequency is 6.06 eV in the ab plane and 5.32 along c, with a root mean square of 5.83. On their own k-mesh, these sums have 0.33 states per eV and atom at the Fermi level.", "The resistivity times λ is 12.4 × 10⁻¹⁶ Ω m² in the ab plane and 15.6 along c, with a harmonic mean of 13.3."]}, "run_times": {"this_property": ["r²SCAN single point with band energies, 2 runs (6 atoms, 392 k-points): 11 s (bands at 75 k-points) and 12 s (bands at 168 k-points) on 4 vCPUs (AMD EPYC).", "r²SCAN single point with band energies, 5 runs (6 atoms, 392 k-points): from 7 s (bands at 320 k-points) to 12 s (bands at 1,056 k-points) on 16 vCPUs (AMD EPYC), summing to 43 s.", "BoltzTraP2, band interpolation and Boltzmann transport, 4 runs (6 atoms, 5 bands): from 10 s (396 irreducible k-points) to 17 s (1,056 irreducible k-points) on 4 vCPUs (Intel Xeon), summing to 49 s.", "Together these used 16 vCPU-minutes."]}}